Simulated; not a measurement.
{"subject": "A step of wet etching: the Si–O bond of Si(OH)₃–OAl(OH)₂(H₂O), attacked in water by water, helped by H₃PO₄, with 3 further water molecules", "context": "The cluster is a free molecule that stands for one site of a silicate of Al, with no lattice to hold it. A metal starts with at most four neighbours here, fewer than it has in many solids, and so may react far more easily than its film. Its levels include its uptake of water, which is taken to be fast, so they aren't like for like with a nonmetal's. It can take up only the case's own few waters, which it shares with any second metal, so it may still have too few. The etchant is met in hot phosphoric acid. Clusters and etchants are crossed systematically, so this needn't be a workable etch, and one step's rate isn't a film's etch rate.", "cluster_smiles": "[OH][Al]([OH])(<-[OH2])[O:2][Si:1](O)(O)O", "etchant_smiles": "[OH2:3].OP(O)(O)=O", "numbered_atoms": "1 is the centre, 2 leaves it, and 3 or an atom like it attacks. Protons on N, O, S and halogens are free to move, so the names are of the starting forms.", "total_charge": 0, "method": {"search": "A learned potential (OrbMol-v2), with a correction for the solvent that we fitted to DFT, searched at random for the complexes, intermediates and saddles, with protons passing directly or by way of the other molecules. It kept only paths on which the named etchant breaks the named bond, though a water may bind the centre too, and which leave the cluster's other bonds whole. So an attack by another of the molecules, on another bond or on a capping group may be faster. It also left out structures with a further bridge to a metal, which can be much lower. Most of that search ran on a quicker network that we taught to copy the potential, which then refined the lowest. A second search tried more of the waters on each metal, and other ways of sharing them and their protons, at the minima and saddles of the likelier paths, and a third did so again at those that then seemed to decide the barrier. DFT converged those that seemed clearly lower, and ωB97M-V chose among them. B3LYP-D4 binds each of a metal's ligands about 10 kJ/mol more weakly than ωB97M-V. That, and its liking for H₃O⁺, were then allowed for in choosing those forms, the paths and the side wells. All structures are closed shells, so no path by way of radicals, or of the solid's own electrons and holes, was searched.", "structures_and_vibrations": "B3LYP-D4 in PySCF, in a C-PCM continuum of water with SMD's radii (but at least 2 Å for metals), then converged the lowest candidates, followed each saddle downhill to both its ends by relaxations in short steps, and gave the vibrations, by differences of its forces. Its basis is def2-SVP on H to F, and def2-TZVP on heavier atoms without the main groups' f functions, with diffuse functions on N, chalcogens and halogens. Every structure, vibration and energy here is from DFT or beyond. ", "energies": "Final energies are single points by PySCF, in the def2-TZVPD basis with density fitting, in SMD's continuum of water at 25 °C, with SMD18's radii for Br and I and at least 2 Å for each metal. Elements past Kr have def2's scalar-relativistic core potentials, and there is no other relativity, no spin–orbit coupling and no counterpoise correction. The second continuum is C-PCM, with 1.2 times the van der Waals radii (1.32 Å for H, and at least 2.4 Å for metals) and no surface tensions. The values in a vacuum are on the same structures. There most ions with two or more negative charges don't bind their last electrons, which only the basis holds in. CCSD(T) is a composite estimate of its basis limit in a vacuum, with ωB97M-V's solvation energy added: Hartree–Fock in quadruple zeta, MP2's correlation extrapolated from triple and quadruple zeta (both by PySCF), and Psi4's DLPNO-CCSD(T) less its local MP2 in triple zeta, with its normal cut-offs, but for a tight one on pairs and looser ones on triples. The bases are jun-cc-pV(n+d)Z for H, B to F and Al to Cl, cc-pwCVnZ for the d block, and aug-cc-pwCVnZ less its highest diffuse shell for the heavier p block, with core potentials from Cu on. The d block's outer cores and the heavier p block's d shells are correlated, and other cores are frozen. On 14 small reactions of ours, the local approximation was 0.014 eV (0.6% of their mean size) from canonical CCSD(T) on average, and at most 0.04 eV (3%), and bound every complex a little too weakly.", "charges_and_bond_orders": "Charges, Wiberg's bond orders (both in intrinsic atomic orbitals) and frontier levels are ωB97M-V's in SMD. Atoms are numbered by their lines in that point's own structure, and angles are in degrees.", "free_energies": "A free energy adds to each method's energy the zero-point and thermal terms of a rigid rotor and harmonic oscillator, with Grimme's free-rotor entropy for soft modes, at 1 mol/L. Each state is the lowest arrangement that was found for it, with no symmetry number or entropy of conformers, so values are for one bond. Changes of conformer and of hydrogen bonds, the moves of protons away from an intermediate's centre or within the reactants' and products' complexes, and a metal's uptake of water are all taken to be fast.", "barriers_and_rates": "The barrier is the largest rise in free energy along the path, from the separate reactants, their complex, or any intermediate that is reached before that rise's top. B3LYP-D4, with estimated thermal terms, judges which minima off the path are so reached. But where such a minimum seemed deep enough to raise the barrier, and its way in lay within about 30 kJ/mol of that top, ωB97M-V at 25 °C settles it for all methods. Every method's barrier is along the path that is lowest by ωB97M-V, which needn't be its own lowest. Rates are Eyring's, with no tunnelling or recrossing. The continuum is that of pure water at 25 °C at every temperature, which is a rough stand-in for a hot or concentrated bath, and its own entropy is counted in the energy. Bringing molecules together costs a gas's entropy here, so a barrier from the separate reactants probably grows too fast with temperature, by roughly 15 kJ/mol in 100 K, and these rates give no reliable activation energy."}, "known_errors": "These calculations missed their check against measurements, in every method. On 31 measured rates of molecules in water, ωB97M-V's barriers are 13 kJ/mol (17%) off on average, which is over a hundredfold in rate. It orders 49 of 53 clearly different pairs of molecules' rates rightly, but its differences are about as far off as the measured ones are large. Against 19 etch rates of Si, Ge and their compounds, each taken as one site's barrier, it's 27 kJ/mol (30%) off, and orders only 16 of 21 clear pairs rightly, so it doesn't predict selectivities. Its 22 activation energies are 30 kJ/mol (51%) too low on average. No molecule tested an oxidation, fluoride's attack on Si, or any bond of Si or Ge but Si–O, and nothing tested HfO₂, ZrO₂, a low-k film or any III–V compound but AlN. For Si–O bonds, ωB97M-V's barriers are 13 kJ/mol (19%) too high on average for four methylsiloxanes with H₃O⁺ and OH⁻, but 30 (30%) too low against six etch rates of silica. Water's own path also runs in such a bath, so a barrier above water's doesn't mean that this etchant slows the step. In our own tests, three new searches in place of the one, with an earlier and less thorough way of following them up, moved 102 barriers by 4 kJ/mol (6%) on average, 13 of them by over 10, and by at most 26. Converging and vibrating the structures again in a triple-zeta basis on every atom moved 21 smaller cases' barriers by 1.2 kJ/mol (1.4%) on average, and by at most 4. The forces leave out the grid's response. Adding it, on a finer grid, moved 34 structures' free energies by 0.3 kJ/mol on average (0.4% of a typical barrier), and by at most 3.", "separate_reactants": {"about": "The zero of every level is the cluster alone at 1 mol/L, and the etchant together with its waters at 1 mol/L, each in the continuum. Its metal has taken up no more water there, so the other levels include any that it then binds.", "cluster": {"centre": "Si6", "centre's_charge": 1.95, "centre's_neighbours": [{"atoms": "Si6–O5", "group": "O(Al), which leaves", "length_ang": 1.6, "bond_order": 0.81, "charge": -1.08, "hydrogen_bonds_accepted": 0}, {"atoms": "Si6–O7", "group": "OH", "length_ang": 1.637, "bond_order": 0.75, "charge": -0.91, "hydrogen_bonds_accepted": 0, "angle_from_the_leaving_atom": 115}, {"atoms": "Si6–O8", "group": "OH", "length_ang": 1.662, "bond_order": 0.68, "charge": -0.89, "hydrogen_bonds_accepted": 1, "angle_from_the_leaving_atom": 104}, {"atoms": "Si6–O9", "group": "OH", "length_ang": 1.637, "bond_order": 0.75, "charge": -0.91, "hydrogen_bonds_accepted": 0, "angle_from_the_leaving_atom": 114}], "highest_filled_eV": -10.998, "lowest_empty_eV": 0.437}, "etchant_with_its_waters": {"molecules": "H₃PO₄ + 4 H₂O", "highest_filled_eV": -11.133}}, "mechanism": "associative: the centre takes a new group, and the bond breaks afterwards", "lowest_path_found": [{"point": "the reactants' complex", "molecules": "AlSiH₁₃O₉²⁺ + HPO₄²⁻ + 2 H₂O", "free_energy_at_25_C_kJ_per_mol": {"ωB97M-V": -29.3, "PBE0-D3(BJ)": -27.2, "r²SCAN-D4": -41.1, "LC-ωPBE-D3(BJ)": -31.8, "ωB97M-V in C-PCM": -20.4}, "energy_without_thermal_terms_by_ωB97M-V_kJ_per_mol": -117.9, "centre": "Si6", "centre's_charge": 1.91, "centre's_neighbours": [{"atoms": "Si6–O5", "group": "O(Al), which leaves", "length_ang": 1.586, "bond_order": 0.83, "charge": -1.07, "hydrogen_bonds_accepted": 0}, {"atoms": "Si6–O7", "group": "OH", "length_ang": 1.637, "bond_order": 0.76, "charge": -0.95, "hydrogen_bonds_accepted": 0, "angle_from_the_leaving_atom": 113}, {"atoms": "Si6–O8", "group": "OH", "length_ang": 1.653, "bond_order": 0.7, "charge": -0.89, "hydrogen_bonds_accepted": 1, "angle_from_the_leaving_atom": 108}, {"atoms": "Si6–O9", "group": "OH", "length_ang": 1.663, "bond_order": 0.69, "charge": -0.91, "hydrogen_bonds_accepted": 1, "angle_from_the_leaving_atom": 111}]}, {"point": "saddle 1", "what": "Between the two ends of its descents, Si6–O16 forms and H28 moves from O15 to O5.", "unstable_mode_per_cm": "114i", "that_mode_mostly_changes": ["Si6–O16"], "free_energy_at_25_C_kJ_per_mol": {"ωB97M-V": 36.5, "PBE0-D3(BJ)": 42.7, "r²SCAN-D4": 27.1, "LC-ωPBE-D3(BJ)": 35.2, "ωB97M-V in C-PCM": 50.8}, "energy_without_thermal_terms_by_ωB97M-V_kJ_per_mol": -52.1, "centre": "Si6", "centre's_charge": 1.89, "centre's_neighbours": [{"atoms": "Si6–O5", "group": "OH(Al), which leaves", "length_ang": 1.717, "bond_order": 0.57, "charge": -0.87, "hydrogen_bonds_accepted": 0}, {"atoms": "Si6–O7", "group": "OH", "length_ang": 1.672, "bond_order": 0.67, "charge": -0.87, "hydrogen_bonds_accepted": 2, "angle_from_the_leaving_atom": 94}, {"atoms": "Si6–O8", "group": "OH", "length_ang": 1.626, "bond_order": 0.8, "charge": -0.93, "hydrogen_bonds_accepted": 0, "angle_from_the_leaving_atom": 100}, {"atoms": "Si6–O9", "group": "OH", "length_ang": 1.641, "bond_order": 0.76, "charge": -0.91, "hydrogen_bonds_accepted": 0, "angle_from_the_leaving_atom": 100}, {"atoms": "Si6–O16", "group": "OH₂", "length_ang": 2.26, "bond_order": 0.22, "charge": -0.71, "hydrogen_bonds_accepted": 0, "angle_from_the_leaving_atom": 177}], "other_changing_bonds": [{"atoms": "O5–H28", "length_ang": 1.027, "bond_order": 0.63}, {"atoms": "O15–H28", "length_ang": 1.511, "bond_order": 0.19}]}, {"point": "intermediate 1", "what": "an adduct", "molecules": "AlSiH₁₄O₁₀⁺ + H₂PO₄⁻ + H₂O", "free_energy_at_25_C_kJ_per_mol": {"ωB97M-V": 30.5, "PBE0-D3(BJ)": 38.6, "r²SCAN-D4": 23.6, "LC-ωPBE-D3(BJ)": 30.7, "ωB97M-V in C-PCM": 33.5}, "energy_without_thermal_terms_by_ωB97M-V_kJ_per_mol": -59.6, "centre": "Si6", "centre's_charge": 1.89, "centre's_neighbours": [{"atoms": "Si6–O5", "group": "OH(Al), which leaves", "length_ang": 1.736, "bond_order": 0.55, "charge": -0.86, "hydrogen_bonds_accepted": 0}, {"atoms": "Si6–O7", "group": "OH", "length_ang": 1.682, "bond_order": 0.65, "charge": -0.86, "hydrogen_bonds_accepted": 2, "angle_from_the_leaving_atom": 93}, {"atoms": "Si6–O8", "group": "OH", "length_ang": 1.631, "bond_order": 0.79, "charge": -0.94, "hydrogen_bonds_accepted": 0, "angle_from_the_leaving_atom": 98}, {"atoms": "Si6–O9", "group": "OH", "length_ang": 1.648, "bond_order": 0.75, "charge": -0.92, "hydrogen_bonds_accepted": 0, "angle_from_the_leaving_atom": 98}, {"atoms": "Si6–O16", "group": "OH₂", "length_ang": 2.094, "bond_order": 0.28, "charge": -0.69, "hydrogen_bonds_accepted": 0, "angle_from_the_leaving_atom": 178}]}, {"point": "saddle 2", "what": "Between the two ends of its descents, H34 moves from O17 to O16.", "unstable_mode_per_cm": "265i", "that_mode_mostly_changes": ["O17–H34", "O16–H34"], "free_energy_at_25_C_kJ_per_mol": {"ωB97M-V": 54.7, "PBE0-D3(BJ)": 43.4, "r²SCAN-D4": 36.8, "LC-ωPBE-D3(BJ)": 48.5, "ωB97M-V in C-PCM": 68.2}, "energy_without_thermal_terms_by_ωB97M-V_kJ_per_mol": -23.8, "centre": "Si6", "centre's_charge": 1.89, "centre's_neighbours": [{"atoms": "Si6–O5", "group": "OH(Al), which leaves", "length_ang": 1.903, "bond_order": 0.4, "charge": -0.86, "hydrogen_bonds_accepted": 0}, {"atoms": "Si6–O7", "group": "OH", "length_ang": 1.661, "bond_order": 0.71, "charge": -0.89, "hydrogen_bonds_accepted": 1, "angle_from_the_leaving_atom": 91}, {"atoms": "Si6–O8", "group": "OH", "length_ang": 1.67, "bond_order": 0.69, "charge": -0.87, "hydrogen_bonds_accepted": 1, "angle_from_the_leaving_atom": 89}, {"atoms": "Si6–O9", "group": "OH", "length_ang": 1.662, "bond_order": 0.72, "charge": -0.91, "hydrogen_bonds_accepted": 0, "angle_from_the_leaving_atom": 86}, {"atoms": "Si6–O17", "group": "OH", "length_ang": 1.786, "bond_order": 0.52, "charge": -0.81, "hydrogen_bonds_accepted": 1, "angle_from_the_leaving_atom": 179}], "other_changing_bonds": [{"atoms": "O16–H34", "length_ang": 1.133, "bond_order": 0.5}, {"atoms": "O17–H34", "length_ang": 1.304, "bond_order": 0.34}]}, {"point": "intermediate 2", "what": "an adduct", "molecules": "AlSiH₁₄O₁₀⁺ + H₂PO₄⁻ + H₂O", "free_energy_at_25_C_kJ_per_mol": {"ωB97M-V": 19.7, "PBE0-D3(BJ)": 28.5, "r²SCAN-D4": 12.3, "LC-ωPBE-D3(BJ)": 20.1, "ωB97M-V in C-PCM": 31.5}, "energy_without_thermal_terms_by_ωB97M-V_kJ_per_mol": -85.1, "centre": "Si6", "centre's_charge": 1.88, "centre's_neighbours": [{"atoms": "Si6–O5", "group": "OH(Al), which leaves", "length_ang": 1.838, "bond_order": 0.46, "charge": -0.86, "hydrogen_bonds_accepted": 0}, {"atoms": "Si6–O7", "group": "OH", "length_ang": 1.697, "bond_order": 0.64, "charge": -0.86, "hydrogen_bonds_accepted": 1, "angle_from_the_leaving_atom": 85}, {"atoms": "Si6–O8", "group": "OH", "length_ang": 1.732, "bond_order": 0.62, "charge": -0.96, "hydrogen_bonds_accepted": 0, "angle_from_the_leaving_atom": 175}, {"atoms": "Si6–O9", "group": "OH", "length_ang": 1.671, "bond_order": 0.73, "charge": -0.93, "hydrogen_bonds_accepted": 0, "angle_from_the_leaving_atom": 91}, {"atoms": "Si6–O16", "group": "OH", "length_ang": 1.716, "bond_order": 0.61, "charge": -0.85, "hydrogen_bonds_accepted": 2, "angle_from_the_leaving_atom": 86}]}, {"point": "saddle 3", "what": "Between the two ends of its descents, Si6–O5 breaks.", "unstable_mode_per_cm": "159i", "that_mode_mostly_changes": ["O5–Si6"], "free_energy_at_25_C_kJ_per_mol": {"ωB97M-V": 28.2, "PBE0-D3(BJ)": 35.7, "r²SCAN-D4": 21.2, "LC-ωPBE-D3(BJ)": 29.6, "ωB97M-V in C-PCM": 39.6}, "energy_without_thermal_terms_by_ωB97M-V_kJ_per_mol": -63.5, "centre": "Si6", "centre's_charge": 1.9, "centre's_neighbours": [{"atoms": "Si6–O5", "group": "OH(Al), which leaves", "length_ang": 2.253, "bond_order": 0.24, "charge": -0.9, "hydrogen_bonds_accepted": 0}, {"atoms": "Si6–O7", "group": "OH", "length_ang": 1.654, "bond_order": 0.74, "charge": -0.91, "hydrogen_bonds_accepted": 0, "angle_from_the_leaving_atom": 82}, {"atoms": "Si6–O8", "group": "OH", "length_ang": 1.649, "bond_order": 0.72, "charge": -0.9, "hydrogen_bonds_accepted": 1, "angle_from_the_leaving_atom": 84}, {"atoms": "Si6–O9", "group": "OH", "length_ang": 1.674, "bond_order": 0.67, "charge": -0.88, "hydrogen_bonds_accepted": 1, "angle_from_the_leaving_atom": 80}, {"atoms": "Si6–O17", "group": "OH", "length_ang": 1.683, "bond_order": 0.67, "charge": -0.94, "hydrogen_bonds_accepted": 0, "angle_from_the_leaving_atom": 175}]}, {"point": "the products' complex", "molecules": "AlH₁₁O₆²⁺ + SiH₄O₄ + HPO₄²⁻ + H₂O", "free_energy_at_25_C_kJ_per_mol": {"ωB97M-V": -8.4, "PBE0-D3(BJ)": -7.8, "r²SCAN-D4": -22.0, "LC-ωPBE-D3(BJ)": -10.5, "ωB97M-V in C-PCM": 7.1}, "energy_without_thermal_terms_by_ωB97M-V_kJ_per_mol": -97.1, "centre": "Si6", "centre's_charge": 1.94, "centre's_neighbours": [{"atoms": "Si6–O5", "group": "OH₂(Al), which leaves", "length_ang": 3.955, "bond_order": 0, "charge": -0.7, "hydrogen_bonds_accepted": 0}, {"atoms": "Si6–O7", "group": "OH", "length_ang": 1.654, "bond_order": 0.69, "charge": -0.88, "hydrogen_bonds_accepted": 1}, {"atoms": "Si6–O8", "group": "OH", "length_ang": 1.63, "bond_order": 0.75, "charge": -0.92, "hydrogen_bonds_accepted": 1}, {"atoms": "Si6–O9", "group": "OH", "length_ang": 1.636, "bond_order": 0.76, "charge": -0.91, "hydrogen_bonds_accepted": 0}, {"atoms": "Si6–O17", "group": "OH", "length_ang": 1.627, "bond_order": 0.79, "charge": -0.94, "hydrogen_bonds_accepted": 0}]}], "barrier": {"at_25_C_kJ_per_mol": {"ωB97M-V": 84.0, "PBE0-D3(BJ)": 70.6, "r²SCAN-D4": 78.0, "LC-ωPBE-D3(BJ)": 80.3, "ωB97M-V in C-PCM": 88.6}, "range_over_the_methods_kJ_per_mol": 18.0, "that_range_as_percent_of_ωB97M-V's_barrier": 21, "by_ωB97M-V_it_runs": "from the reactants' complex to saddle 2", "its_parts_by_ωB97M-V_kJ_per_mol": {"energy_in_a_vacuum": 31.1, "the_continuum": 63.1, "zero_point_energy": -10.4, "thermal_enthalpy": -2.2, "minus_T_times_entropy": 2.4}, "the_same_rise_by_the_structures'_B3LYP-D4_kJ_per_mol": 81.2}, "rates": [{"celsius": 25, "barrier_by_ωB97M-V_kJ_per_mol": 84.0, "log10_of_the_rate_per_second_with_1_mol_per_L_of_etchant": {"ωB97M-V": -1.9, "PBE0-D3(BJ)": 0.4, "r²SCAN-D4": -0.9, "LC-ωPBE-D3(BJ)": -1.3, "ωB97M-V in C-PCM": -2.7}}, {"celsius": 80, "barrier_by_ωB97M-V_kJ_per_mol": 84.7, "log10_of_the_rate_per_second_with_1_mol_per_L_of_etchant": {"ωB97M-V": 0.3, "PBE0-D3(BJ)": 2.3, "r²SCAN-D4": 1.2, "LC-ωPBE-D3(BJ)": 0.9, "ωB97M-V in C-PCM": -0.3}}, {"celsius": 160, "barrier_by_ωB97M-V_kJ_per_mol": 89.5, "log10_of_the_rate_per_second_with_1_mol_per_L_of_etchant": {"ωB97M-V": 2.2, "PBE0-D3(BJ)": 3.5, "r²SCAN-D4": 3.3, "LC-ωPBE-D3(BJ)": 2.9, "ωB97M-V in C-PCM": 0.5}}], "another_path": {"mechanism": "associative: the centre takes a new group, and the bond breaks afterwards", "points": ["the reactants' complex", "saddle 1", "intermediate 1", {"point": "saddle 4", "what": "Between the two ends of its descents, Si6–O5 breaks, H32 moves from O16 to O15 and H34 moves from O17 to O16.", "unstable_mode_per_cm": "183i", "that_mode_mostly_changes": ["O5–Si6"], "free_energy_at_25_C_kJ_per_mol": {"ωB97M-V": 57.5, "PBE0-D3(BJ)": 59.0, "r²SCAN-D4": 47.9, "LC-ωPBE-D3(BJ)": 57.0, "ωB97M-V in C-PCM": 59.1}, "energy_without_thermal_terms_by_ωB97M-V_kJ_per_mol": -21.9, "centre": "Si6", "centre's_charge": 1.9, "centre's_neighbours": [{"atoms": "Si6–O5", "group": "OH(Al), which leaves", "length_ang": 2.312, "bond_order": 0.21, "charge": -0.91, "hydrogen_bonds_accepted": 0}, {"atoms": "Si6–O7", "group": "OH", "length_ang": 1.627, "bond_order": 0.77, "charge": -0.94, "hydrogen_bonds_accepted": 0, "angle_from_the_leaving_atom": 85}, {"atoms": "Si6–O8", "group": "OH", "length_ang": 1.628, "bond_order": 0.78, "charge": -0.92, "hydrogen_bonds_accepted": 0, "angle_from_the_leaving_atom": 88}, {"atoms": "Si6–O9", "group": "OH", "length_ang": 1.64, "bond_order": 0.76, "charge": -0.91, "hydrogen_bonds_accepted": 0, "angle_from_the_leaving_atom": 82}, {"atoms": "Si6–O17", "group": "OH₂", "length_ang": 1.767, "bond_order": 0.5, "charge": -0.73, "hydrogen_bonds_accepted": 0, "angle_from_the_leaving_atom": 175}], "other_changing_bonds": [{"atoms": "O16–H34", "length_ang": 1.503, "bond_order": 0.2}, {"atoms": "O17–H34", "length_ang": 1.037, "bond_order": 0.62}]}, "the products' complex"], "barrier_at_25_C_kJ_per_mol": {"ωB97M-V": 86.8, "PBE0-D3(BJ)": 86.2, "r²SCAN-D4": 89.0, "LC-ωPBE-D3(BJ)": 88.9, "ωB97M-V in C-PCM": 79.5}}, "net_reaction": {"about": "That bond's reaction with the neutral reagent, between separate molecules in the continuum with no explicit water, each at 1 mol/L but for water, which is pure. Against eight measured equilibria, ωB97M-V's net reactions are 28 kJ/mol (109%) too favourable for the four in which HF replaces a borate's OH, and 6 (47%) off on average for the rest.", "smiles": "O + [OH][Al]([OH])(<-[OH2])[O][Si](O)(O)O >> O[Si](O)(O)O + [OH][Al]([OH])([OH])<-[OH2]", "free_energy_at_25_C_kJ_per_mol": {"ωB97M-V": 16.0, "PBE0-D3(BJ)": 18.4, "r²SCAN-D4": 17.6, "LC-ωPBE-D3(BJ)": 17.9, "CCSD(T)": 17.4, "ωB97M-V in C-PCM": 22.9}, "energy_without_thermal_terms_by_ωB97M-V_kJ_per_mol": 41.8}, "other_saddles_or_held_points": {"about": "These are the structures' own B3LYP-D4 energies, with no thermal terms, above the reactants' complex. None is on the paths above.", "list": [{"between": ["the reactants' complex", "an adduct"], "is_a_saddle": true, "energy_kJ_per_mol": 78.1, "changing_bonds_ang": ["Si–O 2.28"]}, {"between": ["intermediate 1", "an adduct"], "is_a_saddle": true, "energy_kJ_per_mol": 89.0, "changing_bonds_ang": ["O–H 1.21", "O–H 1.20"]}]}, "starts_in_the_search": 9660, "series": ["Si(OH)₃ bound to a metal through O, in which what changes is the group that leaves", "Si(OH)₃–OAl(OH)₂(H₂O) with each etchant"], "structures_ang": {"the separate cluster": ["O 0.134 1.216 2.750", "Al 0.740 0.417 1.334", "O 2.472 0.324 1.316", "O 0.028 -1.332 1.302", "O 0.112 0.955 -0.204", "Si -0.574 0.390 -1.535", "O 0.335 0.539 -2.889", "O -0.872 -1.205 -1.175", "O -1.940 1.174 -1.977", "H -0.822 1.285 2.871", "H 2.945 0.291 2.158", "H -0.344 -1.583 0.410", "H 0.518 -2.089 1.665", "H 1.223 0.153 -2.888", "H -1.303 -1.795 -1.811", "H -2.653 1.261 -1.327"], "the reactants' complex": ["O -2.283 0.203 -1.073", "Al -1.083 0.750 0.323", "O -2.198 2.390 0.387", "O -2.257 0.062 1.696", "O -0.177 -0.773 0.334", "Si 1.179 -1.594 0.419", "O 1.108 -3.037 -0.349", "O 1.490 -1.875 2.018", "O 2.442 -0.701 -0.191", "O 2.529 1.684 1.163", "O -1.105 -0.663 -3.126", "P 0.378 -1.007 -3.247", "O 1.253 0.027 -2.510", "O 0.731 -2.439 -2.901", "O 0.759 -0.896 -4.831", "O 0.033 1.593 -0.970", "O -0.033 1.654 1.701", "O -0.868 -1.335 3.444", "H -2.956 -0.449 -0.822", "H -1.811 3.205 0.747", "H -2.860 0.674 2.146", "H -1.774 -0.474 2.403", "H -2.704 2.636 -0.405", "H 2.150 -2.533 2.279", "H 2.216 -0.403 -1.113", "H 3.102 1.599 1.940", "H 2.622 0.828 0.673", "H 0.557 -0.024 -5.206", "H -0.145 1.323 2.606", "H 0.962 -2.921 -1.335", "H 0.529 0.976 -1.647", "H -0.299 2.365 -1.453", "H 0.964 1.704 1.536", "H -1.794 -0.171 -1.916", "H -0.657 -0.839 4.250", "H 0.001 -1.539 3.029"], "saddle 1": ["O -1.475 0.486 -1.688", "Al -1.695 -0.005 0.130", "O -2.031 -0.479 1.842", "O -1.974 1.882 0.494", "O 0.156 0.153 0.499", "Si 1.232 -0.826 1.411", "O 1.264 -2.062 0.285", "O 0.345 -1.057 2.755", "O 2.552 0.150 1.420", "O -3.591 -0.284 -0.332", "O 2.967 1.342 -3.222", "P 1.989 0.675 -2.300", "O 0.637 0.322 -2.938", "O 2.690 -0.740 -1.887", "O 1.751 1.438 -0.971", "O 2.650 -2.191 2.522", "O -1.360 -1.877 -0.461", "O -0.098 3.370 -0.560", "H -1.895 1.307 -1.984", "H -2.667 -1.191 1.989", "H -1.274 2.502 0.103", "H -2.067 2.107 1.434", "H 1.746 -2.867 0.531", "H -0.624 -0.837 2.567", "H 2.547 0.787 0.671", "H -3.958 0.098 -1.147", "H -4.255 -0.153 0.365", "H 0.693 0.746 -0.144", "H -0.537 0.408 -2.208", "H 2.155 -1.287 -1.275", "H 3.547 -1.825 2.589", "H 2.362 -2.352 3.435", "H -1.608 -2.096 -1.374", "H -0.417 -2.152 -0.350", "H 0.619 2.728 -0.810", "H -0.378 3.781 -1.391"], "intermediate 1": ["O -1.457 0.464 -1.644", "Al -1.692 -0.008 0.108", "O -2.040 -0.487 1.829", "O -1.980 1.884 0.543", "O 0.165 0.146 0.536", "Si 1.263 -0.842 1.449", "O 1.284 -2.042 0.270", "O 0.314 -1.072 2.756", "O 2.556 0.179 1.423", "O -3.621 -0.311 -0.309", "O 3.005 1.238 -3.282", "P 2.022 0.662 -2.321", "O 0.629 0.425 -3.027", "O 2.566 -0.808 -1.935", "O 1.781 1.428 -1.018", "O 2.584 -2.081 2.501", "O -1.350 -1.912 -0.438", "O -0.073 3.375 -0.513", "H -1.921 1.264 -1.926", "H -2.658 -1.217 1.963", "H -1.281 2.500 0.156", "H -2.041 2.080 1.491", "H 1.771 -2.855 0.475", "H -0.648 -0.838 2.539", "H 2.526 0.819 0.681", "H -3.987 0.083 -1.117", "H -4.279 -0.183 0.394", "H 0.669 0.717 -0.117", "H -0.225 0.429 -2.411", "H 2.051 -1.288 -1.246", "H 3.483 -1.726 2.602", "H 2.276 -2.318 3.392", "H -1.563 -2.105 -1.365", "H -0.399 -2.160 -0.318", "H 0.628 2.737 -0.798", "H -0.359 3.822 -1.324"], "saddle 2": ["O -1.790 2.132 0.844", "Al -0.094 2.489 0.585", "O 0.388 4.107 0.921", "O 0.179 1.954 -1.125", "O 0.818 1.264 1.555", "Si 0.666 -0.631 1.619", "O 1.692 -0.773 0.320", "O -0.980 -0.477 1.381", "O 1.294 -0.511 3.153", "O 0.657 -1.792 -2.020", "O -3.296 1.036 -1.010", "P -2.640 -0.227 -1.729", "O -2.526 -1.363 -0.607", "O -1.226 0.150 -2.168", "O -3.569 -0.717 -2.785", "O -0.031 -3.616 -0.395", "O 0.516 -2.411 1.652", "O 2.730 1.261 -1.296", "H -2.290 2.609 1.521", "H 1.320 4.358 0.874", "H -0.428 1.214 -1.546", "H 1.129 1.722 -1.331", "H 2.090 0.041 -0.049", "H -1.380 0.420 1.392", "H 1.509 -1.352 3.582", "H 1.167 -1.389 -1.280", "H -0.077 -1.139 -2.162", "H -2.722 1.475 -0.308", "H -1.903 -1.128 0.135", "H 1.465 1.603 2.194", "H 0.189 -2.946 -1.157", "H 0.561 -4.381 -0.498", "H -0.100 -2.742 2.324", "H 0.237 -3.075 0.565", "H 3.097 0.868 -2.104", "H 3.348 1.967 -1.046"], "intermediate 2": ["O -0.866 -1.129 -1.993", "Al -1.235 -0.761 -0.257", "O -1.826 -0.280 1.546", "O -0.107 2.717 0.773", "O 0.527 -0.343 0.257", "Si 1.588 -0.497 1.751", "O 1.201 -2.148 1.686", "O 2.526 -0.770 3.180", "O 2.860 0.234 0.952", "O -1.613 1.090 -0.696", "O 1.127 0.009 -3.098", "P 1.338 1.518 -2.665", "O 2.289 2.173 -3.607", "O -0.154 2.173 -2.791", "O 1.622 1.608 -1.179", "O 0.454 0.532 2.525", "O -3.136 -1.237 -0.552", "O -0.984 -2.573 0.415", "H 0.332 -0.472 -2.635", "H -2.262 -0.956 2.088", "H 0.114 2.091 1.495", "H 0.590 2.554 0.099", "H 1.552 -2.666 2.425", "H 3.156 -0.065 3.380", "H 2.659 0.682 0.108", "H -1.184 1.743 -0.066", "H -1.288 1.387 -1.577", "H 0.873 0.371 -0.338", "H -0.897 -2.055 -2.267", "H -0.480 2.230 -3.705", "H 0.626 0.662 3.470", "H -1.059 0.084 2.082", "H -3.830 -0.812 -0.021", "H -3.432 -1.197 -1.477", "H -0.971 -3.295 -0.233", "H -0.112 -2.601 0.925"], "saddle 3": ["O -1.309 0.388 0.494", "Al 0.317 1.228 0.514", "O 2.044 2.255 0.523", "O 1.068 0.269 -0.951", "O 1.028 0.047 1.738", "Si 1.140 -2.188 1.476", "O 1.441 -2.125 3.102", "O -0.425 -2.038 0.978", "O 2.319 -1.697 0.393", "O -2.320 2.119 -2.331", "O -2.531 -0.542 -1.540", "P -1.653 -1.584 -2.387", "O -1.415 -2.821 -1.390", "O -0.323 -0.932 -2.711", "O -2.472 -2.077 -3.533", "O -0.342 2.603 -0.682", "O 1.366 -3.839 1.242", "O -0.225 2.440 1.986", "H -1.956 0.725 1.129", "H 2.057 3.179 0.823", "H 0.471 -0.174 -1.656", "H 1.652 -0.454 -0.607", "H 1.268 -1.260 3.503", "H -0.821 -1.122 0.921", "H 2.759 -2.433 -0.061", "H -2.050 2.223 -3.257", "H 2.593 2.213 -0.278", "H -2.045 -0.169 -0.711", "H -0.982 -2.580 -0.523", "H 1.907 0.321 2.033", "H -2.497 1.158 -2.220", "H 0.300 3.156 -1.154", "H 0.831 -4.425 1.794", "H -1.096 2.406 -1.326", "H 0.216 2.336 2.845", "H -0.316 3.394 1.825"], "the products' complex": ["O 0.322 0.712 1.376", "Al 1.033 1.660 -0.119", "O -0.717 2.358 -0.598", "O 0.597 0.306 -1.410", "O 2.685 0.640 0.232", "Si 0.859 -2.866 0.355", "O 2.278 -2.036 0.181", "O -0.007 -1.939 1.379", "O 1.305 -4.321 0.956", "O -2.043 1.454 2.306", "O -2.731 0.791 -0.214", "P -2.626 -0.716 -0.464", "O -2.468 -1.547 0.796", "O -1.547 -1.021 -1.517", "O -4.048 -1.210 -1.075", "O 1.507 3.114 0.810", "O 0.044 -3.099 -1.033", "O 1.873 2.567 -1.664", "H -0.536 1.043 1.777", "H -0.940 3.177 -0.129", "H -0.306 -0.192 -1.460", "H 1.286 -0.295 -1.727", "H 3.034 -2.497 -0.215", "H 0.272 -0.281 1.384", "H 0.663 -5.047 0.954", "H -2.457 1.249 1.426", "H 3.472 0.859 -0.292", "H -1.519 1.733 -0.492", "H -1.011 -1.837 1.189", "H 2.601 -0.352 0.229", "H 1.472 3.018 1.769", "H -2.139 2.412 2.420", "H -0.601 -2.376 -1.290", "H -4.303 -0.731 -1.880", "H 2.098 2.086 -2.477", "H 2.598 3.187 -1.482"], "saddle 4": ["O -0.657 2.040 0.842", "Al 1.130 2.230 0.843", "O 2.013 3.675 1.307", "O 1.160 2.660 -1.066", "O 1.859 0.627 0.502", "Si 0.756 -1.394 0.289", "O 1.071 -1.236 -1.300", "O -0.560 -0.662 0.906", "O 1.954 -1.887 1.295", "O 1.091 1.792 2.824", "O -2.208 1.510 -3.720", "P -1.636 0.855 -2.367", "O -2.129 1.874 -1.258", "O -0.117 0.857 -2.401", "O -2.306 -0.478 -2.256", "O -1.763 -2.999 -1.603", "O 0.053 -3.011 0.168", "O -0.634 -4.265 2.321", "H -1.150 2.286 1.637", "H 2.339 4.239 0.594", "H 0.659 1.994 -1.646", "H 0.862 3.545 -1.327", "H 0.680 -0.436 -1.752", "H -0.641 0.326 0.902", "H 2.517 -1.155 1.590", "H 0.706 0.935 3.072", "H 1.938 1.852 3.296", "H -1.827 2.379 -3.930", "H -1.538 1.952 -0.426", "H 2.439 0.620 -0.272", "H -2.607 -3.360 -1.289", "H -1.952 -2.047 -1.843", "H -0.214 -3.502 1.018", "H -0.714 -3.068 -0.528", "H -0.063 -5.037 2.469", "H -0.511 -3.710 3.108"]}, "run_times": ["search by a learned potential (OrbMol-v2) plus a model of solvation (36 atoms): 826 s on 32 vCPUs (Intel Xeon).", "convergence of saddles, with the descents to their ends, by B3LYP-D4 in C-PCM water, in PySCF, 10 runs (36 atoms): 792 to 1,989 s each on 16 vCPUs (AMD EPYC, Intel Xeon).", "relaxation of the lowest candidates by B3LYP-D4 in C-PCM water, in PySCF, 9 runs (36 atoms): 521 to 936 s each on 16 vCPUs (AMD EPYC, Intel Xeon).", "search by a learned potential (OrbMol-v2) plus a model of solvation, 5 runs (16 to 36 atoms): 200 to 2,435 s each on 16 vCPUs (AMD EPYC, Intel Xeon).", "vibrations by B3LYP-D4 in C-PCM water, in PySCF, 22 runs (36 atoms): 887 to 1,888 s each on 32 vCPUs (AMD EPYC, Intel Xeon).", "def2-TZVPD single points in PySCF, in four functionals in SMD water, and in ωB97M-V also in C-PCM and a vacuum, 17 runs (36 atoms): 667 to 1,562 s each on 16 vCPUs (AMD EPYC, Intel Xeon).", "relaxation of the lowest candidates by B3LYP-D4 in C-PCM water, in PySCF, 3 runs (16 to 20 atoms): 146 to 190 s each on 8 vCPUs (AMD EPYC).", "vibrations by B3LYP-D4 in C-PCM water, in PySCF, 3 runs (16 to 20 atoms): 237 to 352 s each on 16 vCPUs (AMD EPYC, Intel Xeon).", "def2-TZVPD single points in PySCF, in four functionals in SMD water, and in ωB97M-V also in C-PCM and a vacuum, 6 runs (3 to 20 atoms): 18 to 464 s each on 4 vCPUs (AMD EPYC, Intel Xeon).", "search by a learned potential (OrbMol-v2) plus a model of solvation, 3 runs (3 to 10 atoms): 10 to 229 s each on 4 vCPUs (AMD EPYC).", "relaxation of the lowest candidates by B3LYP-D4 in C-PCM water, in PySCF, 3 runs (3 to 10 atoms): 17 to 145 s each on 4 vCPUs (AMD EPYC).", "vibrations by B3LYP-D4 in C-PCM water, in PySCF, 3 runs (3 to 10 atoms): 7 to 184 s each on 4 vCPUs (AMD EPYC)."]}